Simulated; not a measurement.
{"formula": "FeTiV4O12", "space_group": "C2", "property": "band gap", "method": {"name": "HSE06, without phonons or spin–orbit coupling", "program": "dft", "known_error": "In our tests on 44 magnetic insulators of 3d metals, HSE06 missed the measured gap, mostly an edge of absorption, by 0.7 eV on average, and was usually too wide."}, "notes": ["Whether the gap is direct is judged in the zone of the magnetic cell, which is twice as large as the crystal's primitive cell and folds its bands.", "HSE06 can hold up moments and open a false gap in a compound that is really a metal, as many with one d electron or a mixed valence are.", "The remaining notes are on the crystal's structure and ground state.", "r²SCAN+U can choose the wrong magnetic order, or give one to a crystal that really has none."], "caution": "The crystal's structure or ground state is in some doubt; see the notes after the results.", "values": {"band_gap_eV": 1.65, "gap_type": "direct", "least_direct_gap_eV": 1.65, "sizes_of_the_largest_moments_within_atomic_spheres_μB": {"Fe": 3.47, "V": 0.71}}, "structure": {"cell": {"a": 10.502, "b": 8.936, "c": 5.529, "beta": 108.79}, "sites": [["Fe", "2a", 0, -0.0052, 0], ["Ti", "2b", 0, 0.1675, 0.5], ["V", "4c", 0.2166, 0.6889, 0.0477], ["V", "4c", 0.2191, 0.4819, 0.5706], ["O", "4c", 0.1027, 0.0229, 0.3898], ["O", "4c", 0.1105, 0.165, 0.8641], ["O", "4c", 0.127, 0.3262, 0.468], ["O", "4c", 0.1504, 0.6238, 0.7399], ["O", "4c", 0.1614, 0.5897, 0.2529], ["O", "4c", 0.1823, 0.8766, 0.0723]], "relaxed_in": "r²SCAN+U (U = 2.5 eV on Fe, 1.4 eV on Ti and 1 eV on V)", "starting_structure": "a calculated one from the Alexandria database"}, "ground_state": {"method": "r²SCAN+U", "program": "dft", "energy_above_hull_meV_per_atom": 62, "band_gap_eV": 1.07, "magnetic_order": "antiferromagnetic", "kind_of_order_is_decided_in_this_method": false}, "notes_on_the_results": {"notes": ["The remaining notes are on the crystal's structure and ground state.", "The magnetic order is undecided, since the lowest states are too close to rank with confidence.", "The gap depends on the order: in r²SCAN+U and on the same k-points, another state, with a net moment of 6.0 μB per formula unit, has a gap that is 0.12 eV narrower."]}, "run_times": {"this_property": ["HSE06 single point with band energies (36 atoms, 16 k-points, bands at 4 k-points, spin-polarised): 3.0 min on 16 vCPUs (AMD EPYC)."]}}